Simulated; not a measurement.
{"formula": "Sr6Bi2PN", "space_group": "P2_1/c", "property": "surface energy and band edges", "of": {"face": "(1 1 -1)", "terminations": ["half a plane of Sr, with Sr at 0.08 Å beneath it as cut", "half a plane of Sr, with Sr2Bi2 at 2.13 Å beneath it as cut"]}, "method": {"name": "r²SCAN+rVV10 on a slab", "program": "dft"}, "notes": ["The cut leaves half of one plane on each side, and a face that ends in a whole plane can have very different values.", "The slab's two sides differ, so its energy and stress are their means, and any pair of numbers is in the order of the terminations.", "The slab is bare and stoichiometric. A learned potential (PET-OMat) chose its cut.", "The values leave out spin–orbit coupling.", "The remaining notes are on the crystal's structure and ground state.", "Without spin–orbit coupling, the gap in r²SCAN+rVV10 of a compound of Pb, Bi or Po can be far wider than the real one, as it is in PbTe and Bi₂Te₃.", "With spin–orbit coupling a gap in r²SCAN+rVV10 is usually too narrow, so it needn't be nearer the real one than the gap without."], "caution": "Some of these results are doubtful; see the notes after them.", "values": {"mean_surface_energy_J_per_m2": null, "ionisation_energy_eV": null, "electron_affinity_eV": null}, "structure": {"cell": {"a": 7.683, "b": 7.71, "c": 13.352, "beta": 125.06}, "sites": [["Sr", "4e", 0.2099, 0.0097, 0.2639], ["Sr", "4e", 0.2535, 0.6971, 0.0289], ["Sr", "4e", 0.3319, 0.2235, 0.0277], ["Bi", "4e", 0.2552, 0.0298, 0.7502], ["P", "2a", 0, 0, 0], ["N", "2d", 0.5, 0, 0.5]], "relaxed_in": "r²SCAN+rVV10", "starting_structure": "a calculated one from the Alexandria database", "slab": {"atoms": 60, "thickness_A": 16.3, "surface_cell": {"a": 10.88, "b": 10.93, "gamma": 90.1}}}, "ground_state": {"method": "r²SCAN+rVV10", "program": "dft", "energy_above_hull_meV_per_atom": 36, "magnetic_order": "none"}, "notes_on_the_results": {"notes": ["As cut, the slab has an electric field inside, from a polar cut or from charge that passes between its sides, and it wasn't relaxed. Another termination of this face needn't have one. Such a field tilts a slab's levels, and makes its energy depend on its thickness. So its figures are unreliable, and none is given as a value.", "The cut breaks 7.6 Sr–Bi (3.43 to 3.85 Å), 2.5 Sr–N (2.62 to 2.63 Å) and 2.5 Sr–P (2.92 Å) bonds per nm², besides 3.4 Sr–Bi (4.19 to 4.23 Å) contacts, for the two new faces together."], "on_the_method": {"known_error": "None applies, since it gives no value."}}, "run_times": {"this_property": ["The learned potential PET-OMat, first guess at the structure, which DFT may not use (20 atoms): 9 s on 4 vCPUs (AMD EPYC).", "The learned potential PET-OMat, screening and relaxations of candidate slabs, 4 runs (at most 128 atoms): from 53 s (1 face) to 7.8 min (12 faces) on 16 vCPUs, summing to 11 min.", "r²SCAN+rVV10 relaxation in a fixed cell, 3 runs (9 k-points, cell with vacuum): from 42 s (60 atoms, 5 steps) to 1.9 min (40 atoms, 7 steps) on 16 vCPUs, summing to 3.7 min.", "r²SCAN+rVV10 single point, 16 runs: from 12 s (40 atoms, 6 k-points, cell with vacuum) to 4.5 min (60 atoms, 25 k-points, cell with vacuum) on 16 vCPUs, summing to 22 min.", "r²SCAN+rVV10 single point with band energies, 3 runs: from 13 s (20 atoms, 36 k-points, bands at 1 k-point) to 71 s (60 atoms, 12 k-points, bands at 14 k-points, cell with vacuum) on 16 vCPUs, summing to 99 s.", "HSE06 single point (20 atoms, 24 k-points): 33 s on 32 vCPUs (Intel Xeon).", "HSE06 single point (40 atoms, 6 k-points, cell with vacuum): 2.9 min on 16 vCPUs (Intel Xeon).", "Together these used 11 vCPU-hours.", "These runs were for 5 cuts of its faces together."]}}